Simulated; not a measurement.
{"formula": "Ba4CaPu3O12", "space_group": "C2/m", "property": "magnetic ground state among collinear orders", "method": {"name": "r²SCAN+U (U = 1 eV on Pu)", "program": "dft", "known_error": "Our tests don't give its error for the magnetic order of a compound of Np or Pu, and it can choose the wrong order, or give one to a crystal that really has none."}, "notes": ["The moments are spins alone, and a site's is that within a sphere whose radius is about 0.4 of its atom's shortest bond.", "A label such as Pu3 counts that element's sites, in the structure's order.", "The values with spin–orbit coupling rest on a further run, with no atom moved and the spins started along c. All the others leave it out. A small change in an actinide's spin doesn't show that the coupling matters little.", "The crystal's structure is within 0.1 Å of space group I4/m.", "The moments on plutonium are the spins alone, without the orbital moment, which opposes the spin and is usually as large or larger. The real moments on plutonium, and their order, may be quite different, or they may vanish.", "With spin–orbit coupling a gap in r²SCAN+U is usually too narrow, so it needn't be nearer the real one than the gap without.", "With a U, an order of the f orbitals can distort a crystal far more than it really does."], "caution": "Some of these results are doubtful; see the notes after them.", "values": {"magnetic_order": "ferrimagnetic", "kind_of_order_is_decided_in_this_method": true, "net_moment_μB_per_formula_unit": 4.0, "magnetisation_T": 0.14, "site_moments_μB": {"Pu3": -2.72, "Pu1": 3.48, "Pu2": 2.76, "O4": -0.06, "O5": 0.07, "O1": -0.06, "O3": -0.07}, "with_spin_orbit": {"sizes_of_spin_moments_μB": {"Pu": {"from": 2.51, "to": 3.28}}, "net_spin_moment_μB_per_formula_unit": 3.85}, "without_it_on_the_same_k_points": {"sizes_of_spin_moments_μB": {"Pu": {"from": 2.72, "to": 3.47}}, "net_spin_moment_μB_per_formula_unit": 4.0}, "list_of_orders": [{"order": "the ground state's order (spins opposed in all of the Pu1–Pu3 pairs at 4.32 Å, none of the Pu1–Pu2 pairs at 4.32 Å and all of the Pu2–Pu3 pairs at 4.44 Å)", "energy_meV_per_magnetic_atom": -11.1}, {"order": "spins opposed in none of the Pu1–Pu3 pairs at 4.32 Å, none of the Pu1–Pu2 pairs at 4.32 Å and all of the Pu2–Pu3 pairs at 4.44 Å", "energy_meV_per_magnetic_atom": -6.1}, {"order": "spins opposed in half of the Pu1–Pu3 pairs at 4.32 Å, none of the Pu1–Pu2 pairs at 4.32 Å and half of the Pu2–Pu3 pairs at 4.44 Å", "energy_meV_per_magnetic_atom": -5.8}, {"order": "spins opposed in all of the Pu1–Pu3 pairs at 4.32 Å, all of the Pu1–Pu2 pairs at 4.32 Å and all of the Pu2–Pu3 pairs at 4.44 Å", "energy_meV_per_magnetic_atom": -0.4}, {"order": "parallel spins", "energy_meV_per_magnetic_atom": 0}]}, "structure": {"cell": {"a": 12.193, "b": 8.876, "c": 8.628, "beta": 134.85}, "sites": [["Ba", "4e", 0.25, 0.25, 0], ["Ba", "4f", 0.25, 0.25, 0.5], ["Ca", "2a", 0, 0, 0], ["Pu", "2b", 0, 0.5, 0], ["Pu", "2c", 0, 0, 0.5], ["Pu", "2d", 0, 0.5, 0.5], ["O", "4g", 0, 0.2601, 0], ["O", "4h", 0, 0.2504, 0.5], ["O", "4i", 0.0469, 0, 0.3138], ["O", "4i", 0.2435, 0, 0.7939], ["O", "4i", 0.268, 0, 0.219], ["O", "4i", 0.4452, 0, 0.6883]], "relaxed_in": "r²SCAN+U (U = 1 eV on Pu)", "starting_structure": "a calculated one from the Alexandria database"}, "ground_state": {"method": "r²SCAN+U", "program": "dft", "energy_above_hull_meV_per_atom": 0}, "notes_on_the_results": {"notes": ["By their coarse meshes of k-points, the list's energies can be several meV off.", "The crystal's relaxation moved far from the starting structure.", "The crystal's relaxation began in space group Im-3m with 20 atoms in the primitive cell, and didn't keep that symmetry.", "Spins are opposed in all of the Pu1–Pu3 pairs at 4.31 Å and in none of the Pu1–Pu2 pairs at 4.32 Å. The pairs that O bridges at over 140° are Pu–O–Pu at 4.32 Å (155 to 157°), half opposed; and Pu–O–Pu at 4.44 Å (180°), all opposed.", "This is the lowest state found from 16 collinear starts. The list's distances and energies, per Pu, are from rougher runs with fewer k-points, on the structure relaxed from parallel spins. With the two compared states relaxed and with the full k-points, this state lies 11.2 meV per Pu below parallel spins. The list leaves out further states, from −4.9 up.", "The electrons with a U may settle in several states, and this is the lowest that a search found in this cell. The orbitals with a U have less symmetry than the starting structure, and the atoms were free to follow."]}}